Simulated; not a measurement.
{"material": "amorphous Al₀.₇Si₀.₃O₁.₂N₀.₃ on GaN", "family": "amorphous insulators on GaN and silicon carbide", "design": {"channel": "GaN", "host": "Al", "guest": "Si", "share": 0.3, "nitrogen": 0.2}, "what": "one periodic stack of amorphous Al₀.₇Si₀.₃O₁.₂N₀.₃ and GaN(0001), with two interfaces", "formula": "Al37Ga120H18N137O71Si16", "method": "Quenched from the melt with the learned potential PET-MAD, and partly relaxed in r²SCAN with the channel's inner planes held. The barriers use this stack's line-up, HSE06 edges for the channel, and dielectric-dependent PBE0 edges for the vibrating glass. The channel is two mirrored halves, whose backs are capped with hydrogen and face each other across a gap.", "check_against_measurements": {"summary": "Barriers for holes were compared with 18 photoemission values from three groups, mostly of simple oxides on GaN. A change of insulator within one group's values was 0.63 eV off, against 1.03 eV for predicting no change, but among the metal oxides alone it was hardly better than predicting no change. Barriers for electrons failed the same check (1.6 eV off, no better than no change), and oxynitrides, the interface's own dipole and the other properties are unchecked.", "properties": {"barrier for holes": {"bar": "missed, with an error in a change of 0.63 eV, where 0.5 was allowed and predicting no change gives 1.03", "least_change_taken_as_resolved": "0.65 eV"}}, "failed": {"barrier for electrons": "an error in a change of 1.63 eV, against a bar of 0.50 and 1.60 for predicting no change"}}, "known_limit": "Against 12 measured cases on GaN and SiC, ten of this method's conduction edges were within about 0.8 eV, as often high as low. MgO's was about 3 eV too low, and that of an oxide of Al and Ti 1.5 eV too high. So a change in the barrier for electrons between insulators was no better than predicting none.", "caveats": ["By our own rule, a cell is partly crystallised if its cations' strongest Bragg peak is over half a perfect crystal's. Glassy ones have 0.15 to 0.4 of it, and some lie between.", "The hybrid's gaps of these glasses can miss those of real films by about 2 eV either way. Silica's is 9.9 eV against a measured 8.9 (Afanas'ev and Stesmans, 2000), and MgO's barriers on GaN are 2.3 eV for holes and 0.1 for electrons, against a measured 1.2 and 2.8 (Supardan and colleagues, 2019)."], "against_photoemission": "This very pair wasn't compared. In the check's Al₂O₃ on GaN, the insulator's conduction edge over the channel's valence edge is 0.13 eV above the median of 3 series of measurements (whose values span 0.8 eV), and the barrier for holes is within 0.1 eV of the median of 2 series of measurements (whose values span 0.8 eV). Nitrogen moves the valence edge, and this design may miss by another amount.", "quench_ps": 13.8, "partly_crystallised": false, "strongest_bragg_peak_of_the_cations": 0.215, "barriers_ev": {"electrons": 1.765, "holes": 1.542}, "r2scan_gap_at_one_k_point_ev": 0.979, "largest_force_left_ev_angstrom": 0.097, "structure_from_learned_potential": {"lattice_angstrom": [[9.567, 5.524, 0.0], [-9.567, 5.524, 0.0], [0.0, 0.0, 47.693]], "sites_fractional": [["Ga", 0.9802, 0.4835, 0.5889], ["Ga", 0.165, 0.8238, 0.5886], ["Ga", 0.0082, 0.9988, 0.5871], ["Ga", 0.169, 0.3295, 0.5889], ["Ga", 0.3324, 0.6632, 0.584], ["Ga", 0.3423, 0.172, 0.5823], ["Ga", 0.5116, 0.5132, 0.5911], ["Ga", 0.6814, 0.8618, 0.5903], ["Ga", 0.5004, 0.996, 0.5884], ["Ga", 0.6884, 0.3372, 0.5889], ["Ga", 0.8332, 0.6708, 0.5846], ["Ga", 0.8359, 0.1701, 0.5963], ["N", 0.1596, 0.6557, 0.5748], ["N", 0.3343, 0.9983, 0.5763], ["N", 0.1744, 0.1671, 0.5745], ["N", 0.3411, 0.5007, 0.5743], ["N", 0.5013, 0.8341, 0.5749], ["N", 0.5132, 0.3415, 0.5788], ["N", 0.6687, 0.6809, 0.5757], ["N", 0.8505, 0.0099, 0.5737], ["N", 0.6629, 0.1597, 0.5756], ["N", 0.8331, 0.5069, 0.5717], ["N", 0.0076, 0.8334, 0.5736], ["N", 0.0041, 0.3309, 0.5757], ["Ga", 0.1638, 0.6639, 0.5338], ["Ga", 0.3336, 0.9979, 0.5335], ["Ga", 0.1651, 0.1665, 0.5332], ["Ga", 0.3342, 0.4993, 0.5337], ["Ga", 0.5019, 0.8342, 0.5337], ["Ga", 0.5048, 0.3374, 0.5342], ["Ga", 0.6663, 0.6696, 0.5345], ["Ga", 0.8352, 0.0021, 0.5343], ["Ga", 0.6677, 0.1654, 0.5348], ["Ga", 0.8341, 0.5008, 0.5324], ["Ga", 0.0009, 0.8337, 0.5333], ["Ga", 0.9993, 0.3317, 0.535], ["N", 0.0, 0.5, 0.5204], ["N", 0.1667, 0.8333, 0.5204], ["N", 0.0, 0.0, 0.5204], ["N", 0.1667, 0.3333, 0.5204], ["N", 0.3333, 0.6667, 0.5204], ["N", 0.3333, 0.1667, 0.5204], ["N", 0.5, 0.5, 0.5204], ["N", 0.6667, 0.8333, 0.5204], ["N", 0.5, 0.0, 0.5204], ["N", 0.6667, 0.3333, 0.5204], ["N", 0.8333, 0.6667, 0.5204], ["N", 0.8333, 0.1667, 0.5204], ["Ga", 0.0, 0.5, 0.4794], ["Ga", 0.1667, 0.8333, 0.4794], ["Ga", 0.0, 0.0, 0.4794], ["Ga", 0.1667, 0.3333, 0.4794], ["Ga", 0.3333, 0.6667, 0.4794], ["Ga", 0.3333, 0.1667, 0.4794], ["Ga", 0.5, 0.5, 0.4794], ["Ga", 0.6667, 0.8333, 0.4794], ["Ga", 0.5, 0.0, 0.4794], ["Ga", 0.6667, 0.3333, 0.4794], ["Ga", 0.8333, 0.6667, 0.4794], ["Ga", 0.8333, 0.1667, 0.4794], ["N", 0.1667, 0.6667, 0.466], ["N", 0.3333, 1.0, 0.466], ["N", 0.1667, 0.1667, 0.466], ["N", 0.3333, 0.5, 0.466], ["N", 0.5, 0.8333, 0.466], ["N", 0.5, 0.3333, 0.466], ["N", 0.6667, 0.6667, 0.466], ["N", 0.8333, 1.0, 0.466], ["N", 0.6667, 0.1667, 0.466], ["N", 0.8333, 0.5, 0.466], ["N", 0.0, 0.8333, 0.466], ["N", 1.0, 0.3333, 0.466], ["Ga", 0.1667, 0.6667, 0.4249], ["Ga", 0.3333, 1.0, 0.4249], ["Ga", 0.1667, 0.1667, 0.4249], ["Ga", 0.3333, 0.5, 0.4249], ["Ga", 0.5, 0.8333, 0.4249], ["Ga", 0.5, 0.3333, 0.4249], ["Ga", 0.6667, 0.6667, 0.4249], ["Ga", 0.8333, 1.0, 0.4249], ["Ga", 0.6667, 0.1667, 0.4249], ["Ga", 0.8333, 0.5, 0.4249], ["Ga", 0.0, 0.8333, 0.4249], ["Ga", 1.0, 0.3333, 0.4249], ["N", 0.0, 0.5, 0.4115], ["N", 0.1667, 0.8333, 0.4115], ["N", 0.0, 0.0, 0.4115], ["N", 0.1667, 0.3333, 0.4115], ["N", 0.3333, 0.6667, 0.4115], ["N", 0.3333, 0.1667, 0.4115], ["N", 0.5, 0.5, 0.4115], ["N", 0.6667, 0.8333, 0.4115], ["N", 0.5, 0.0, 0.4115], ["N", 0.6667, 0.3333, 0.4115], ["N", 0.8333, 0.6667, 0.4115], ["N", 0.8333, 0.1667, 0.4115], ["Ga", 0.0, 0.5, 0.3705], ["Ga", 0.1667, 0.8333, 0.3705], ["Ga", 0.0, 0.0, 0.3705], ["Ga", 0.1667, 0.3333, 0.3705], ["Ga", 0.3333, 0.6667, 0.3705], ["Ga", 0.3333, 0.1667, 0.3705], ["Ga", 0.5, 0.5, 0.3705], ["Ga", 0.6667, 0.8333, 0.3705], ["Ga", 0.5, 0.0, 0.3705], ["Ga", 0.6667, 0.3333, 0.3705], ["Ga", 0.8333, 0.6667, 0.3705], ["Ga", 0.8333, 0.1667, 0.3705], ["N", 0.1667, 0.6667, 0.3571], ["N", 0.3333, 1.0, 0.3571], ["N", 0.1667, 0.1667, 0.3571], ["N", 0.3333, 0.5, 0.3571], ["N", 0.5, 0.8333, 0.3571], ["N", 0.5, 0.3333, 0.3571], ["N", 0.6667, 0.6667, 0.3571], ["N", 0.8333, 1.0, 0.3571], ["N", 0.6667, 0.1667, 0.3571], ["N", 0.8333, 0.5, 0.3571], ["N", 0.0, 0.8333, 0.3571], ["N", 1.0, 0.3333, 0.3571], ["H", 0.3333, 1.0, 0.3357], ["H", 0.1667, 0.1667, 0.3357], ["H", 0.3333, 0.5, 0.3357], ["H", 0.5, 0.8333, 0.3357], ["H", 0.6667, 0.6667, 0.3357], ["H", 0.6667, 0.1667, 0.3357], ["H", 0.8333, 0.5, 0.3357], ["H", 0.0, 0.8333, 0.3357], ["H", 1.0, 0.3333, 0.3357], ["Ga", 0.0024, 0.4976, 0.0024], ["Ga", 0.1729, 0.836, 0.9985], ["Ga", 0.0013, 0.9976, 0.9988], ["Ga", 0.1606, 0.3287, 0.0021], ["Ga", 0.3361, 0.6707, 0.0003], ["Ga", 0.3345, 0.1711, 0.0016], ["Ga", 0.5007, 0.5032, 0.0016], ["Ga", 0.6747, 0.8366, 0.9969], ["Ga", 0.5038, 0.0032, 0.0019], ["Ga", 0.6656, 0.3316, 0.9984], ["Ga", 0.8434, 0.6689, 0.9978], ["Ga", 0.8284, 0.1643, 1.0], ["N", 0.1701, 0.6695, 0.0136], ["N", 0.3341, 0.0022, 0.0132], ["N", 0.1652, 0.1649, 0.0146], ["N", 0.3304, 0.5008, 0.013], ["N", 0.5062, 0.834, 0.0129], ["N", 0.501, 0.3375, 0.0145], ["N", 0.6747, 0.6687, 0.0116], ["N", 0.8364, 0.9995, 0.0129], ["N", 0.6646, 0.168, 0.0152], ["N", 0.8346, 0.501, 0.0121], ["N", 0.0038, 0.8312, 0.0129], ["N", 0.998, 0.3316, 0.0153], ["Ga", 0.1675, 0.6677, 0.0545], ["Ga", 0.3331, 0.0001, 0.0544], ["Ga", 0.166, 0.1658, 0.0548], ["Ga", 0.3327, 0.5, 0.0545], ["Ga", 0.502, 0.8336, 0.0541], ["Ga", 0.5007, 0.3337, 0.0547], ["Ga", 0.6689, 0.668, 0.0536], ["Ga", 0.8338, 1.0, 0.0537], ["Ga", 0.6669, 0.1674, 0.0549], ["Ga", 0.8324, 0.5, 0.0538], ["Ga", 0.0004, 0.833, 0.0539], ["Ga", 0.9991, 0.3324, 0.0552], ["N", 0.0, 0.5, 0.0679], ["N", 0.1667, 0.8333, 0.0679], ["N", 0.0, 0.0, 0.0679], ["N", 0.1667, 0.3333, 0.0679], ["N", 0.3333, 0.6667, 0.0679], ["N", 0.3333, 0.1667, 0.0679], ["N", 0.5, 0.5, 0.0679], ["N", 0.6667, 0.8333, 0.0679], ["N", 0.5, 0.0, 0.0679], ["N", 0.6667, 0.3333, 0.0679], ["N", 0.8333, 0.6667, 0.0679], ["N", 0.8333, 0.1667, 0.0679], ["Ga", 0.0, 0.5, 0.1089], ["Ga", 0.1667, 0.8333, 0.1089], ["Ga", 0.0, 0.0, 0.1089], ["Ga", 0.1667, 0.3333, 0.1089], ["Ga", 0.3333, 0.6667, 0.1089], ["Ga", 0.3333, 0.1667, 0.1089], ["Ga", 0.5, 0.5, 0.1089], ["Ga", 0.6667, 0.8333, 0.1089], ["Ga", 0.5, 0.0, 0.1089], ["Ga", 0.6667, 0.3333, 0.1089], ["Ga", 0.8333, 0.6667, 0.1089], ["Ga", 0.8333, 0.1667, 0.1089], ["N", 0.1667, 0.6667, 0.1223], ["N", 0.3333, 1.0, 0.1223], ["N", 0.1667, 0.1667, 0.1223], ["N", 0.3333, 0.5, 0.1223], ["N", 0.5, 0.8333, 0.1223], ["N", 0.5, 0.3333, 0.1223], ["N", 0.6667, 0.6667, 0.1223], ["N", 0.8333, 1.0, 0.1223], ["N", 0.6667, 0.1667, 0.1223], ["N", 0.8333, 0.5, 0.1223], ["N", 0.0, 0.8333, 0.1223], ["N", 1.0, 0.3333, 0.1223], ["Ga", 0.1667, 0.6667, 0.1634], ["Ga", 0.3333, 1.0, 0.1634], ["Ga", 0.1667, 0.1667, 0.1634], ["Ga", 0.3333, 0.5, 0.1634], ["Ga", 0.5, 0.8333, 0.1634], ["Ga", 0.5, 0.3333, 0.1634], ["Ga", 0.6667, 0.6667, 0.1634], ["Ga", 0.8333, 1.0, 0.1634], ["Ga", 0.6667, 0.1667, 0.1634], ["Ga", 0.8333, 0.5, 0.1634], ["Ga", 0.0, 0.8333, 0.1634], ["Ga", 1.0, 0.3333, 0.1634], ["N", 0.0, 0.5, 0.1768], ["N", 0.1667, 0.8333, 0.1768], ["N", 0.0, 0.0, 0.1768], ["N", 0.1667, 0.3333, 0.1768], ["N", 0.3333, 0.6667, 0.1768], ["N", 0.3333, 0.1667, 0.1768], ["N", 0.5, 0.5, 0.1768], ["N", 0.6667, 0.8333, 0.1768], ["N", 0.5, 0.0, 0.1768], ["N", 0.6667, 0.3333, 0.1768], ["N", 0.8333, 0.6667, 0.1768], ["N", 0.8333, 0.1667, 0.1768], ["Ga", 0.0, 0.5, 0.2178], ["Ga", 0.1667, 0.8333, 0.2178], ["Ga", 0.0, 0.0, 0.2178], ["Ga", 0.1667, 0.3333, 0.2178], ["Ga", 0.3333, 0.6667, 0.2178], ["Ga", 0.3333, 0.1667, 0.2178], ["Ga", 0.5, 0.5, 0.2178], ["Ga", 0.6667, 0.8333, 0.2178], ["Ga", 0.5, 0.0, 0.2178], ["Ga", 0.6667, 0.3333, 0.2178], ["Ga", 0.8333, 0.6667, 0.2178], ["Ga", 0.8333, 0.1667, 0.2178], ["N", 0.1667, 0.6667, 0.2312], ["N", 0.3333, 1.0, 0.2312], ["N", 0.1667, 0.1667, 0.2312], ["N", 0.3333, 0.5, 0.2312], ["N", 0.5, 0.8333, 0.2312], ["N", 0.5, 0.3333, 0.2312], ["N", 0.6667, 0.6667, 0.2312], ["N", 0.8333, 1.0, 0.2312], ["N", 0.6667, 0.1667, 0.2312], ["N", 0.8333, 0.5, 0.2312], ["N", 0.0, 0.8333, 0.2312], ["N", 1.0, 0.3333, 0.2312], ["H", 0.3333, 1.0, 0.2526], ["H", 0.1667, 0.1667, 0.2526], ["H", 0.3333, 0.5, 0.2526], ["H", 0.5, 0.8333, 0.2526], ["H", 0.6667, 0.6667, 0.2526], ["H", 0.6667, 0.1667, 0.2526], ["H", 0.8333, 0.5, 0.2526], ["H", 0.0, 0.8333, 0.2526], ["H", 1.0, 0.3333, 0.2526], ["Si", 0.8118, 0.7863, 0.7425], ["Al", 0.1133, 0.0596, 0.8864], ["O", 0.7972, 0.7995, 0.9075], ["O", 0.1757, 0.6498, 0.7587], ["Al", 0.492, 0.3462, 0.9507], ["Si", 0.7915, 0.3591, 0.651], ["O", 0.6516, 0.6554, 0.7446], ["O", 0.6339, 0.5585, 0.8731], ["O", 0.6406, 0.6398, 0.6863], ["Al", 0.3093, 0.5008, 0.7349], ["O", 0.41, 0.8855, 0.9096], ["Si", 0.0151, 0.2415, 0.8479], ["O", 0.0238, 0.1301, 0.8688], ["O", 0.9058, 0.8727, 0.7688], ["O", 0.7482, 0.3836, 0.8842], ["O", 0.4875, 0.2728, 0.7767], ["Al", 0.3207, 0.3571, 0.9023], ["Al", 0.4188, 0.8124, 0.7002], ["Si", 0.5391, 0.2553, 0.7425], ["O", 0.9279, 0.7232, 0.6712], ["O", 0.3907, 0.432, 0.7137], ["O", 0.1932, 0.927, 0.7619], ["O", 0.6842, 0.9488, 0.9122], ["Al", 0.8012, 0.2625, 0.8901], ["Al", 0.5798, 0.5295, 0.7166], ["O", 0.0151, 0.1954, 0.6261], ["Al", 0.7274, 0.1132, 0.8312], ["Si", 0.6814, 0.8129, 0.9259], ["O", 0.638, 0.1847, 0.8106], ["O", 0.0268, 0.4934, 0.9635], ["O", 0.9326, 0.7332, 0.866], ["O", 0.0094, 0.9591, 0.6262], ["O", 0.9531, 0.3411, 0.9147], ["Al", 0.0068, 0.7533, 0.7031], ["Si", 0.299, 0.7859, 0.6399], ["Si", 0.0729, 0.55, 0.7342], ["Si", 0.0553, 0.8671, 0.9452], ["O", 0.327, 0.2127, 0.9634], ["N", 0.4472, 0.5982, 0.8324], ["O", 0.8883, 0.6873, 0.7328], ["N", 0.8112, 0.1849, 0.9625], ["Al", 0.8177, 0.251, 0.747], ["Al", 0.3119, 0.7492, 0.8814], ["Si", 0.8528, 0.2257, 0.6811], ["Al", 0.6162, 0.998, 0.651], ["O", 0.3723, 0.0039, 0.8243], ["O", 0.4471, 0.9352, 0.6334], ["O", 0.7901, 0.847, 0.6577], ["O", 0.9228, 0.1198, 0.6747], ["Al", 0.7239, 0.6129, 0.6526], ["O", 0.9287, 0.7006, 0.9543], ["N", 0.5809, 0.8698, 0.6816], ["Al", 0.975, 0.3188, 0.9501], ["Al", 0.2666, 0.2375, 0.7076], ["O", 0.2655, 0.3725, 0.7622], ["O", 0.3566, 0.6955, 0.9603], ["Al", 0.0011, 0.8008, 0.6388], ["Si", 0.5833, 0.9848, 0.8941], ["O", 0.3944, 0.6909, 0.7322], ["O", 0.9331, 0.2277, 0.7668], ["O", 0.8967, 0.1615, 0.8246], ["Al", 0.4936, 0.9962, 0.8039], ["O", 0.9617, 0.337, 0.8657], ["O", 0.9109, 0.4433, 0.7418], ["O", 0.4802, 0.4966, 0.9625], ["N", 0.2427, 0.5684, 0.8704], ["N", 0.1044, 0.6428, 0.9073], ["Al", 0.1612, 0.1703, 0.9495], ["Al", 0.369, 0.5345, 0.6392], ["O", 0.6963, 0.1022, 0.868], ["O", 0.2687, 0.453, 0.9224], ["O", 0.5428, 0.57, 0.6316], ["O", 0.11, 0.2864, 0.9638], ["Al", 0.6191, 0.4145, 0.8905], ["N", 0.6346, 0.4084, 0.7268], ["O", 0.4992, 0.8487, 0.8689], ["Al", 0.9307, 0.0761, 0.711], ["N", 0.729, 0.998, 0.6219], ["O", 0.6075, 0.9413, 0.8188], ["N", 0.0414, 0.9941, 0.9606], ["O", 0.8472, 0.1852, 0.715], ["O", 0.2177, 0.207, 0.6737], ["O", 0.5887, 0.4431, 0.8251], ["O", 0.6355, 0.1852, 0.7484], ["Al", 0.7898, 0.5116, 0.7486], ["N", 0.1874, 0.827, 0.9571], ["O", 0.5019, 0.0009, 0.9626], ["Si", 0.2258, 0.9446, 0.8402], ["Al", 0.7863, 0.735, 0.8743], ["Si", 0.26, 0.9759, 0.7311], ["Al", 0.0556, 0.6388, 0.9438], ["Al", 0.3636, 0.8553, 0.9458], ["O", 0.2804, 0.3683, 0.622], ["O", 0.7122, 0.4467, 0.657], ["O", 0.77, 0.465, 0.7829], ["O", 0.214, 0.818, 0.8621], ["O", 0.351, 0.3884, 0.8673], ["N", 0.3557, 0.8952, 0.7251], ["N", 0.3566, 0.1652, 0.7319], ["O", 0.4204, 0.8626, 0.7791], ["Si", 0.7014, 0.8171, 0.6863], ["Al", 0.633, 0.3457, 0.8026], ["O", 0.6319, 0.1399, 0.9118], ["N", 0.8158, 0.8889, 0.7151], ["N", 0.8303, 0.3548, 0.6161], ["O", 0.7015, 0.8241, 0.9595], ["O", 0.1021, 0.8973, 0.8175], ["Si", 0.2969, 0.482, 0.85], ["Al", 0.0682, 0.7596, 0.8864], ["O", 0.0747, 0.6364, 0.7065], ["O", 0.137, 0.9268, 0.7079], ["O", 0.1621, 0.3557, 0.8326], ["O", 0.2253, 0.0523, 0.8627], ["Al", 0.3185, 0.2375, 0.7682], ["Al", 0.4038, 0.5816, 0.9417], ["Al", 0.0733, 0.9386, 0.7845], ["O", 0.3325, 0.6659, 0.6245], ["O", 0.0975, 0.175, 0.7268], ["Al", 0.1261, 0.5294, 0.6809], ["O", 0.6984, 0.7494, 0.8428], ["N", 0.7035, 0.1825, 0.6639], ["O", 0.4806, 0.361, 0.9136], ["O", 0.2283, 0.4625, 0.6647], ["Al", 0.8915, 0.0167, 0.6403], ["O", 0.8403, 0.6734, 0.6228], ["O", 0.5306, 0.6821, 0.9181], ["Al", 0.0828, 0.2247, 0.7634], ["Al", 0.0831, 0.4768, 0.8915], ["Si", 0.5789, 0.5665, 0.8406], ["O", 0.1493, 0.129, 0.7817], ["Al", 0.5567, 0.79, 0.8394], ["O", 0.2814, 0.7249, 0.6728], ["Al", 0.6491, 0.1648, 0.949], ["Si", 0.3365, 0.7851, 0.752], ["N", 0.1598, 0.7942, 0.6284], ["N", 0.9441, 0.3975, 0.6717], ["Al", 0.1572, 0.2805, 0.6498], ["N", 0.6267, 0.3117, 0.9603], ["O", 0.1476, 0.4693, 0.7191], ["O", 0.1944, 0.1853, 0.9131], ["O", 0.0825, 0.9, 0.9104]]}, "structure_after_r2scan": {"lattice_angstrom": [[9.567, 5.524, 0.0], [-9.567, 5.524, 0.0], [0.0, 0.0, 47.693]], "sites_fractional": [["Ga", 0.9784, 0.4826, 0.5891], ["Ga", 0.162, 0.823, 0.5886], ["Ga", 0.0045, 0.9978, 0.5877], ["Ga", 0.1687, 0.3306, 0.5878], ["Ga", 0.3298, 0.6625, 0.584], ["Ga", 0.3405, 0.1714, 0.583], ["Ga", 0.5095, 0.5138, 0.5913], ["Ga", 0.6775, 0.8596, 0.5902], ["Ga", 0.4986, 0.9949, 0.5884], ["Ga", 0.6867, 0.3363, 0.5889], ["Ga", 0.8302, 0.6691, 0.5846], ["Ga", 0.8334, 0.169, 0.5972], ["N", 0.158, 0.6557, 0.5748], ["N", 0.3322, 0.9976, 0.5764], ["N", 0.1719, 0.1656, 0.5747], ["N", 0.3398, 0.5008, 0.5742], ["N", 0.4982, 0.8326, 0.5748], ["N", 0.5115, 0.3413, 0.5788], ["N", 0.6667, 0.6802, 0.5755], ["N", 0.8476, 0.0089, 0.574], ["N", 0.6613, 0.159, 0.5755], ["N", 0.8319, 0.5061, 0.5717], ["N", 0.0048, 0.8329, 0.5738], ["N", 0.0028, 0.3306, 0.5757], ["Ga", 0.1635, 0.6639, 0.5339], ["Ga", 0.3335, 0.9981, 0.5337], ["Ga", 0.1649, 0.166, 0.5333], ["Ga", 0.3344, 0.4996, 0.5336], ["Ga", 0.5015, 0.834, 0.5337], ["Ga", 0.5046, 0.3373, 0.5344], ["Ga", 0.6661, 0.6695, 0.5345], ["Ga", 0.8352, 0.0022, 0.5345], ["Ga", 0.6675, 0.1652, 0.5348], ["Ga", 0.8341, 0.501, 0.5324], ["Ga", 0.0006, 0.8337, 0.5335], ["Ga", 0.9988, 0.3318, 0.535], ["N", 0.0, 0.5, 0.5204], ["N", 0.1667, 0.8333, 0.5204], ["N", 0.0, 0.0, 0.5204], ["N", 0.1667, 0.3333, 0.5204], ["N", 0.3333, 0.6667, 0.5204], ["N", 0.3333, 0.1667, 0.5204], ["N", 0.5, 0.5, 0.5204], ["N", 0.6667, 0.8333, 0.5204], ["N", 0.5, 0.0, 0.5204], ["N", 0.6667, 0.3333, 0.5204], ["N", 0.8333, 0.6667, 0.5204], ["N", 0.8333, 0.1667, 0.5204], ["Ga", 0.0, 0.5, 0.4794], ["Ga", 0.1667, 0.8333, 0.4794], ["Ga", 0.0, 0.0, 0.4794], ["Ga", 0.1667, 0.3333, 0.4794], ["Ga", 0.3333, 0.6667, 0.4794], ["Ga", 0.3333, 0.1667, 0.4794], ["Ga", 0.5, 0.5, 0.4794], ["Ga", 0.6667, 0.8333, 0.4794], ["Ga", 0.5, 0.0, 0.4794], ["Ga", 0.6667, 0.3333, 0.4794], ["Ga", 0.8333, 0.6667, 0.4794], ["Ga", 0.8333, 0.1667, 0.4794], ["N", 0.1667, 0.6667, 0.466], ["N", 0.3333, 1.0, 0.466], ["N", 0.1667, 0.1667, 0.466], ["N", 0.3333, 0.5, 0.466], ["N", 0.5, 0.8333, 0.466], ["N", 0.5, 0.3333, 0.466], ["N", 0.6667, 0.6667, 0.466], ["N", 0.8333, 1.0, 0.466], ["N", 0.6667, 0.1667, 0.466], ["N", 0.8333, 0.5, 0.466], ["N", 0.0, 0.8333, 0.466], ["N", 1.0, 0.3333, 0.466], ["Ga", 0.1667, 0.6667, 0.4249], ["Ga", 0.3333, 1.0, 0.4249], ["Ga", 0.1667, 0.1667, 0.4249], ["Ga", 0.3333, 0.5, 0.4249], ["Ga", 0.5, 0.8333, 0.4249], ["Ga", 0.5, 0.3333, 0.4249], ["Ga", 0.6667, 0.6667, 0.4249], ["Ga", 0.8333, 1.0, 0.4249], ["Ga", 0.6667, 0.1667, 0.4249], ["Ga", 0.8333, 0.5, 0.4249], ["Ga", 0.0, 0.8333, 0.4249], ["Ga", 1.0, 0.3333, 0.4249], ["N", 0.0, 0.5, 0.4115], ["N", 0.1667, 0.8333, 0.4115], ["N", 0.0, 0.0, 0.4115], ["N", 0.1667, 0.3333, 0.4115], ["N", 0.3333, 0.6667, 0.4115], ["N", 0.3333, 0.1667, 0.4115], ["N", 0.5, 0.5, 0.4115], ["N", 0.6667, 0.8333, 0.4115], ["N", 0.5, 0.0, 0.4115], ["N", 0.6667, 0.3333, 0.4115], ["N", 0.8333, 0.6667, 0.4115], ["N", 0.8333, 0.1667, 0.4115], ["Ga", 0.0, 0.5, 0.3705], ["Ga", 0.1667, 0.8333, 0.3705], ["Ga", 0.0, 0.0, 0.3705], ["Ga", 0.1667, 0.3333, 0.3705], ["Ga", 0.3333, 0.6667, 0.3705], ["Ga", 0.3333, 0.1667, 0.3705], ["Ga", 0.5, 0.5, 0.3705], ["Ga", 0.6667, 0.8333, 0.3705], ["Ga", 0.5, 0.0, 0.3705], ["Ga", 0.6667, 0.3333, 0.3705], ["Ga", 0.8333, 0.6667, 0.3705], ["Ga", 0.8333, 0.1667, 0.3705], ["N", 0.1667, 0.6667, 0.3571], ["N", 0.3333, 1.0, 0.3571], ["N", 0.1667, 0.1667, 0.3571], ["N", 0.3333, 0.5, 0.3571], ["N", 0.5, 0.8333, 0.3571], ["N", 0.5, 0.3333, 0.3571], ["N", 0.6667, 0.6667, 0.3571], ["N", 0.8333, 1.0, 0.3571], ["N", 0.6667, 0.1667, 0.3571], ["N", 0.8333, 0.5, 0.3571], ["N", 0.0, 0.8333, 0.3571], ["N", 1.0, 0.3333, 0.3571], ["H", 0.3333, 1.0, 0.3357], ["H", 0.1667, 0.1667, 0.3357], ["H", 0.3333, 0.5, 0.3357], ["H", 0.5, 0.8333, 0.3357], ["H", 0.6667, 0.6667, 0.3357], ["H", 0.6667, 0.1667, 0.3357], ["H", 0.8333, 0.5, 0.3357], ["H", 0.0, 0.8333, 0.3357], ["H", 1.0, 0.3333, 0.3357], ["Ga", 0.9995, 0.4965, 0.0023], ["Ga", 0.1684, 0.834, 0.9987], ["Ga", 0.9989, 0.9968, 0.9993], ["Ga", 0.1564, 0.3274, 0.002], ["Ga", 0.3337, 0.6696, 0.0005], ["Ga", 0.3312, 0.1706, 0.0016], ["Ga", 0.4992, 0.5027, 0.0017], ["Ga", 0.6719, 0.8361, 0.9969], ["Ga", 0.5003, 0.0017, 0.002], ["Ga", 0.6625, 0.3307, 0.9982], ["Ga", 0.8399, 0.6681, 0.9979], ["Ga", 0.8244, 0.1628, 0.9995], ["N", 0.1675, 0.6682, 0.0135], ["N", 0.3306, 0.0012, 0.0131], ["N", 0.1629, 0.1649, 0.0147], ["N", 0.3279, 0.4995, 0.0128], ["N", 0.5038, 0.8333, 0.0129], ["N", 0.4985, 0.3365, 0.0144], ["N", 0.6722, 0.6688, 0.0118], ["N", 0.8336, 0.9986, 0.0128], ["N", 0.6614, 0.167, 0.0151], ["N", 0.8321, 0.5002, 0.0121], ["N", 0.0011, 0.8302, 0.0131], ["N", 0.9944, 0.3306, 0.0152], ["Ga", 0.167, 0.6674, 0.0545], ["Ga", 0.3327, 0.0001, 0.0543], ["Ga", 0.1658, 0.1659, 0.0549], ["Ga", 0.3322, 0.4997, 0.0544], ["Ga", 0.5018, 0.8337, 0.0541], ["Ga", 0.5004, 0.3335, 0.0546], ["Ga", 0.6688, 0.6681, 0.0536], ["Ga", 0.8334, 0.9999, 0.0536], ["Ga", 0.6665, 0.1674, 0.0548], ["Ga", 0.8321, 0.5, 0.0537], ["Ga", 0.0, 0.8328, 0.054], ["Ga", 0.9986, 0.3323, 0.0552], ["N", 0.0, 0.5, 0.0679], ["N", 0.1667, 0.8333, 0.0679], ["N", 0.0, 0.0, 0.0679], ["N", 0.1667, 0.3333, 0.0679], ["N", 0.3333, 0.6667, 0.0679], ["N", 0.3333, 0.1667, 0.0679], ["N", 0.5, 0.5, 0.0679], ["N", 0.6667, 0.8333, 0.0679], ["N", 0.5, 0.0, 0.0679], ["N", 0.6667, 0.3333, 0.0679], ["N", 0.8333, 0.6667, 0.0679], ["N", 0.8333, 0.1667, 0.0679], ["Ga", 0.0, 0.5, 0.1089], ["Ga", 0.1667, 0.8333, 0.1089], ["Ga", 0.0, 0.0, 0.1089], ["Ga", 0.1667, 0.3333, 0.1089], ["Ga", 0.3333, 0.6667, 0.1089], ["Ga", 0.3333, 0.1667, 0.1089], ["Ga", 0.5, 0.5, 0.1089], ["Ga", 0.6667, 0.8333, 0.1089], ["Ga", 0.5, 0.0, 0.1089], ["Ga", 0.6667, 0.3333, 0.1089], ["Ga", 0.8333, 0.6667, 0.1089], ["Ga", 0.8333, 0.1667, 0.1089], ["N", 0.1667, 0.6667, 0.1223], ["N", 0.3333, 1.0, 0.1223], ["N", 0.1667, 0.1667, 0.1223], ["N", 0.3333, 0.5, 0.1223], ["N", 0.5, 0.8333, 0.1223], ["N", 0.5, 0.3333, 0.1223], ["N", 0.6667, 0.6667, 0.1223], ["N", 0.8333, 1.0, 0.1223], ["N", 0.6667, 0.1667, 0.1223], ["N", 0.8333, 0.5, 0.1223], ["N", 0.0, 0.8333, 0.1223], ["N", 1.0, 0.3333, 0.1223], ["Ga", 0.1667, 0.6667, 0.1634], ["Ga", 0.3333, 1.0, 0.1634], ["Ga", 0.1667, 0.1667, 0.1634], ["Ga", 0.3333, 0.5, 0.1634], ["Ga", 0.5, 0.8333, 0.1634], ["Ga", 0.5, 0.3333, 0.1634], ["Ga", 0.6667, 0.6667, 0.1634], ["Ga", 0.8333, 1.0, 0.1634], ["Ga", 0.6667, 0.1667, 0.1634], ["Ga", 0.8333, 0.5, 0.1634], ["Ga", 0.0, 0.8333, 0.1634], ["Ga", 1.0, 0.3333, 0.1634], ["N", 0.0, 0.5, 0.1768], ["N", 0.1667, 0.8333, 0.1768], ["N", 0.0, 0.0, 0.1768], ["N", 0.1667, 0.3333, 0.1768], ["N", 0.3333, 0.6667, 0.1768], ["N", 0.3333, 0.1667, 0.1768], ["N", 0.5, 0.5, 0.1768], ["N", 0.6667, 0.8333, 0.1768], ["N", 0.5, 0.0, 0.1768], ["N", 0.6667, 0.3333, 0.1768], ["N", 0.8333, 0.6667, 0.1768], ["N", 0.8333, 0.1667, 0.1768], ["Ga", 0.0, 0.5, 0.2178], ["Ga", 0.1667, 0.8333, 0.2178], ["Ga", 0.0, 0.0, 0.2178], ["Ga", 0.1667, 0.3333, 0.2178], ["Ga", 0.3333, 0.6667, 0.2178], ["Ga", 0.3333, 0.1667, 0.2178], ["Ga", 0.5, 0.5, 0.2178], ["Ga", 0.6667, 0.8333, 0.2178], ["Ga", 0.5, 0.0, 0.2178], ["Ga", 0.6667, 0.3333, 0.2178], ["Ga", 0.8333, 0.6667, 0.2178], ["Ga", 0.8333, 0.1667, 0.2178], ["N", 0.1667, 0.6667, 0.2312], ["N", 0.3333, 1.0, 0.2312], ["N", 0.1667, 0.1667, 0.2312], ["N", 0.3333, 0.5, 0.2312], ["N", 0.5, 0.8333, 0.2312], ["N", 0.5, 0.3333, 0.2312], ["N", 0.6667, 0.6667, 0.2312], ["N", 0.8333, 1.0, 0.2312], ["N", 0.6667, 0.1667, 0.2312], ["N", 0.8333, 0.5, 0.2312], ["N", 0.0, 0.8333, 0.2312], ["N", 1.0, 0.3333, 0.2312], ["H", 0.3333, 1.0, 0.2526], ["H", 0.1667, 0.1667, 0.2526], ["H", 0.3333, 0.5, 0.2526], ["H", 0.5, 0.8333, 0.2526], ["H", 0.6667, 0.6667, 0.2526], ["H", 0.6667, 0.1667, 0.2526], ["H", 0.8333, 0.5, 0.2526], ["H", 0.0, 0.8333, 0.2526], ["H", 1.0, 0.3333, 0.2526], ["Si", 0.793, 0.7773, 0.7425], ["Al", 0.0938, 0.0524, 0.8868], ["O", 0.7862, 0.7967, 0.9072], ["O", 0.1569, 0.6445, 0.7586], ["Al", 0.4864, 0.3435, 0.9505], ["Si", 0.7825, 0.3539, 0.6509], ["O", 0.6324, 0.6485, 0.7447], ["O", 0.6171, 0.5506, 0.8732], ["O", 0.6267, 0.6319, 0.6865], ["Al", 0.2931, 0.4945, 0.7356], ["O", 0.3935, 0.8776, 0.9099], ["Si", 0.9937, 0.2307, 0.8482], ["O", 0.0015, 0.1221, 0.8699], ["O", 0.8872, 0.8638, 0.7687], ["O", 0.7329, 0.376, 0.8836], ["O", 0.4691, 0.2643, 0.7769], ["Al", 0.3088, 0.3495, 0.9028], ["Al", 0.4045, 0.8065, 0.7005], ["Si", 0.5212, 0.2483, 0.7428], ["O", 0.9143, 0.7159, 0.6711], ["O", 0.3726, 0.4258, 0.7139], ["O", 0.1731, 0.9183, 0.7612], ["O", 0.6692, 0.9427, 0.9114], ["Al", 0.7803, 0.2507, 0.89], ["Al", 0.5617, 0.5218, 0.7169], ["O", 0.9983, 0.1873, 0.6269], ["Al", 0.7082, 0.1037, 0.831], ["Si", 0.6702, 0.8098, 0.9256], ["O", 0.6185, 0.1764, 0.8108], ["O", 0.017, 0.489, 0.9632], ["O", 0.9152, 0.7275, 0.8658], ["O", 0.9985, 0.9538, 0.6267], ["O", 0.9362, 0.3347, 0.9141], ["Al", 0.9906, 0.7462, 0.7035], ["Si", 0.288, 0.7793, 0.64], ["Si", 0.0553, 0.5428, 0.7343], ["Si", 0.0473, 0.8645, 0.9455], ["O", 0.3206, 0.2126, 0.9634], ["N", 0.4256, 0.5884, 0.8326], ["O", 0.8693, 0.6783, 0.7326], ["N", 0.8018, 0.178, 0.9621], ["Al", 0.7988, 0.2423, 0.7472], ["Al", 0.289, 0.7378, 0.8824], ["Si", 0.8368, 0.2167, 0.6812], ["Al", 0.6036, 0.9903, 0.651], ["O", 0.3508, 0.9982, 0.824], ["O", 0.4355, 0.9281, 0.6334], ["O", 0.7744, 0.8361, 0.6577], ["O", 0.9031, 0.1078, 0.6752], ["Al", 0.7226, 0.6138, 0.6537], ["O", 0.9194, 0.698, 0.9548], ["N", 0.5655, 0.8614, 0.6814], ["Al", 0.9644, 0.3139, 0.9495], ["Al", 0.2488, 0.2315, 0.7079], ["O", 0.2479, 0.3643, 0.7626], ["O", 0.3511, 0.6926, 0.9605], ["Al", 0.9927, 0.7962, 0.6389], ["Si", 0.5633, 0.9747, 0.8939], ["O", 0.3769, 0.6845, 0.7327], ["O", 0.9132, 0.2161, 0.7667], ["O", 0.8769, 0.1476, 0.8246], ["Al", 0.4733, 0.9888, 0.8044], ["O", 0.9367, 0.3264, 0.8647], ["O", 0.8937, 0.4347, 0.7418], ["O", 0.4824, 0.4974, 0.9627], ["N", 0.2211, 0.5566, 0.8713], ["N", 0.0867, 0.6377, 0.9067], ["Al", 0.1536, 0.1687, 0.9495], ["Al", 0.3572, 0.5287, 0.6392], ["O", 0.675, 0.0922, 0.8677], ["O", 0.2661, 0.4431, 0.9251], ["O", 0.5299, 0.5658, 0.6309], ["O", 0.097, 0.2796, 0.9642], ["Al", 0.6037, 0.4058, 0.8898], ["N", 0.6168, 0.401, 0.7269], ["O", 0.477, 0.838, 0.869], ["Al", 0.9123, 0.0681, 0.7118], ["N", 0.7178, 0.9906, 0.6219], ["O", 0.5857, 0.932, 0.819], ["N", 0.0359, 0.9921, 0.9609], ["O", 0.8272, 0.1761, 0.7151], ["O", 0.2006, 0.2012, 0.6739], ["O", 0.5697, 0.4365, 0.8251], ["O", 0.6169, 0.1771, 0.7484], ["Al", 0.7725, 0.5028, 0.7487], ["N", 0.1777, 0.8215, 0.9572], ["O", 0.4925, 0.997, 0.9628], ["Si", 0.2037, 0.9333, 0.8399], ["Al", 0.7683, 0.7283, 0.8741], ["Si", 0.2428, 0.9697, 0.7307], ["Al", 0.043, 0.634, 0.9437], ["Al", 0.3542, 0.8505, 0.9463], ["O", 0.2659, 0.3628, 0.6221], ["O", 0.7046, 0.4431, 0.6564], ["O", 0.7498, 0.4551, 0.7828], ["O", 0.1962, 0.8103, 0.862], ["O", 0.3339, 0.38, 0.8677], ["N", 0.339, 0.8893, 0.7249], ["N", 0.3388, 0.1587, 0.732], ["O", 0.4004, 0.8569, 0.7792], ["Si", 0.6854, 0.8084, 0.6863], ["Al", 0.6147, 0.3382, 0.8031], ["O", 0.6155, 0.1316, 0.9119], ["N", 0.799, 0.8802, 0.715], ["N", 0.8271, 0.3526, 0.6162], ["O", 0.6905, 0.8218, 0.9592], ["O", 0.0804, 0.8815, 0.8169], ["Si", 0.2763, 0.4717, 0.8506], ["Al", 0.0507, 0.7558, 0.8863], ["O", 0.0577, 0.6286, 0.7064], ["O", 0.1202, 0.92, 0.7073], ["O", 0.1417, 0.3446, 0.8333], ["O", 0.1985, 0.0406, 0.8619], ["Al", 0.3001, 0.2288, 0.7686], ["Al", 0.4009, 0.5785, 0.9424], ["Al", 0.0546, 0.9291, 0.7844], ["O", 0.3214, 0.66, 0.6245], ["O", 0.0796, 0.1681, 0.7272], ["Al", 0.1119, 0.5222, 0.6813], ["O", 0.6773, 0.741, 0.8431], ["N", 0.6908, 0.1761, 0.663], ["O", 0.4681, 0.3501, 0.9134], ["O", 0.215, 0.4579, 0.6646], ["Al", 0.8784, 0.0086, 0.641], ["O", 0.8327, 0.6701, 0.6227], ["O", 0.5205, 0.6778, 0.9176], ["Al", 0.0649, 0.2166, 0.7641], ["Al", 0.0546, 0.4699, 0.8898], ["Si", 0.5582, 0.5584, 0.8409], ["O", 0.1312, 0.1197, 0.7819], ["Al", 0.5345, 0.7803, 0.8395], ["O", 0.2678, 0.7185, 0.673], ["Al", 0.6398, 0.1598, 0.9489], ["Si", 0.3177, 0.78, 0.7521], ["N", 0.1494, 0.7879, 0.6283], ["N", 0.9308, 0.3885, 0.6722], ["Al", 0.1426, 0.2759, 0.6498], ["N", 0.6224, 0.31, 0.96], ["O", 0.1318, 0.4627, 0.7195], ["O", 0.1808, 0.1778, 0.913], ["O", 0.0688, 0.895, 0.9106]]}, "definitions": "The barrier for holes is the channel's valence edge less the insulator's, and that for electrons is the insulator's conduction edge less the channel's. By our own rule, the glass's valence edge passes over one filled level for every 20 anions, which in oxides usually puts it 0.2 to 0.7 eV under the highest, and with nitrogen can put it further. Its conduction edge passes over up to as many empty levels that are spread over fewer than ten atoms.", "run_times": ["r²SCAN and HSE06 on the channel's crystal (4 atoms): 11 s on 16 vCPUs (Intel Xeon).", "melt, quench and vibrations of the glass with PET-MAD, 6 runs (125 atoms): 2,406 to 3,298 s each on 4 vCPUs (AMD EPYC).", "r²SCAN relaxation of the glass in the DFT code, 6 runs (125 atoms): 117 to 375 s each on 16 vCPUs (AMD EPYC, Intel Xeon).", "levels of the glass in the DFT code, once with HSE06 and twice with dielectric-dependent PBE0, 6 runs (125 atoms): 243 to 320 s each on 16 vCPUs (AMD EPYC, Intel Xeon).", "melt and quench of the insulator on the channel with PET-MAD, 10 runs (309 atoms): 877 to 7,105 s each on 16 vCPUs (AMD EPYC, Intel Xeon).", "r²SCAN relaxation of the stack in the DFT code, 10 runs (399 atoms): 389 to 1,146 s each on 16 vCPUs (AMD EPYC, Intel Xeon)."]}